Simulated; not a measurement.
{"formula": "Er", "space_group": "P6_3/mmc", "property": "the elastic constants, and the bulk, shear and Young's moduli", "method": {"name": "small strains, starting from the crystal as relaxed in revTPSS", "program": "VASP 6.6.1", "run_in": "revTPSS", "as_run": ["VASP strained the relaxed crystal, in revTPSS."], "in_general": "The cell is strained slightly along each independent direction, its atoms are relaxed, and the elastic constants are read from the stresses, in the ground state's own method and magnetic order. The moduli are Hill's means for a dense polycrystal at 0 K. They say how a perfect crystal gives at first, and nothing of when it yields or breaks. Our DFT code, VASP or ABINIT gives the forces and stresses, and our own scripts fit the constants to them. Outside our DFT code they also relax the atoms, and they correct VASP's stress for its cutoff.", "caveats": ["Our PAW files hold the 4f electrons of Er in the core, as those of a trivalent ion, so its 4f moments and levels are left out unless a method treats that shell by name."]}, "notes": ["VASP strained the relaxed crystal, in revTPSS."], "structure": {"cell": {"a": 3.531, "c": 5.484}, "sites": [["Er", "2c", "1/3", "2/3", 0.25]], "relaxed_in": "revTPSS", "starting_structure": "a measured one from the Crystallography Open Database"}, "values": {"bulk_modulus_in_GPa": 46, "shear_modulus_in_GPa": 32, "Young's_modulus_in_GPa": 78}, "notes_on_the_results": {"notes": ["Elastic constants in GPa (atoms relaxed under strains of about 2%, x along a and y in the plane of a and b): C₁₁ = 88.7, C₁₂ = 25.6, C₁₃ = 23.6, C₃₃ = 95.4, C₄₄ = 30.7.", "A polycrystal, by Hill's mean: bulk modulus 46.5 GPa, shear modulus 31.9 GPa, Young's modulus 77.8 GPa, Poisson's ratio 0.22."]}, "run_times": {"this_calculation": ["The learned potential PET-OMat, finite-difference Hessian to precondition DFT's relaxation, 4 runs (2 atoms): 1 to 7 s each on 4 vCPUs, summing to 16 s.", "VASP, revTPSS relaxation in a fixed cell for the elastic constants, 2 runs (2 atoms, 7,935 k-points, 1 step): 45 to 86 s each on 16 vCPUs (AMD EPYC).", "VASP, revTPSS relaxation in a fixed cell for the elastic constants, 2 runs (2 atoms, 7,935 k-points, 3 steps): 7.6 to 8.7 min each on 32 vCPUs (AMD EPYC).", "Together these used 9.3 vCPU-hours."]}}